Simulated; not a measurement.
{"formula": "C12H13CuN3O6", "space_group": "P-1", "property": "refractive index and optical absorption", "method": {"name": "r²SCAN+rVV10 by independent particles, moved to HSE06's gap, without excitons, local fields, phonons or spin–orbit coupling", "program": "dft", "known_error": "We have no test on magnets, and in our tests on 54 other crystals with direct gaps over 1.2 eV, it missed the refractive index measured below the gap by 3% on average."}, "notes": ["In a magnet one shift for all transitions is crude, and those within an ion's own shell, which colour many such crystals, are missing. Local fields, which are strong in a molecule or a molecular ion, would lower the index most along its bonds, and can halve the birefringence, though they hardly changed a carbonate's.", "The onsets share the error of HSE06's gap. In our tests on nine magnetic oxides of copper, HSE06's gap was always wider than the measured one, by 1.4 eV on average.", "Coordinates of k are in the reciprocal axes of the conventional cell.", "The remaining notes are on the crystal's structure and ground state.", "Without a U, the gap in r²SCAN+rVV10 of a compound with moments on an open d shell can be several times too narrow.", "r²SCAN+rVV10 can choose the wrong magnetic order, or give one to a crystal that really has none."], "caution": "The crystal's structure or ground state is in some doubt; see the notes after the results.", "structure": {"cell": {"a": 7.542, "b": 8.667, "c": 10.983, "alpha": 101.85, "beta": 103.92, "gamma": 102.77}, "sites": [["N", "2i", 0.0714, 0.1172, 0.2917], ["N", "2i", 0.2712, 0.5541, 0.037], ["N", "2i", 0.3017, 0.7496, 0.2559], ["H", "2i", 0.0752, 0.4063, 0.3157], ["H", "2i", 0.1137, 0.6139, 0.5238], ["H", "2i", 0.1166, 0.9105, 0.9513], ["H", "2i", 0.1608, 0.9946, 0.1007], ["H", "2i", 0.1382, 0.3489, 0.0895], ["H", "2i", 0.1428, 0.2339, 0.8817], ["H", "2i", 0.1761, 0.1553, 0.6592], ["H", "2i", 0.2644, 0.9086, 0.5498], ["H", "2i", 0.3379, 0.3657, 0.5711], ["H", "2i", 0.3197, 0.9754, 0.7867], ["H", "2i", 0.3844, 0.9869, 0.3705], ["H", "2i", 0.4704, 0.9046, 0.8617], ["H", "2i", 0.4715, 0.6581, 0.7019], ["Cu", "2i", 0.3801, 0.7898, 0.102], ["C", "2i", 0.1461, 0.5353, 0.3333], ["C", "2i", 0.1659, 0.6508, 0.4476], ["C", "2i", 0.2021, 0.4811, 0.1139], ["C", "2i", 0.2151, 0.5884, 0.2379], ["C", "2i", 0.2144, 0.3253, 0.8419], ["C", "2i", 0.2347, 0.2816, 0.7187], ["C", "2i", 0.2521, 0.8155, 0.4636], ["C", "2i", 0.2842, 0.4907, 0.9146], ["C", "2i", 0.3185, 0.8601, 0.3647], ["C", "2i", 0.3248, 0.4025, 0.6684], ["C", "2i", 0.3804, 0.6138, 0.8659], ["C", "2i", 0.3976, 0.5659, 0.7399], ["O", "2i", 0.083, 0.1244, 0.4066], ["O", "2i", 0.092, 0.9233, 0.7931], ["O", "2i", 0.1357, 0.8892, 0.0372], ["O", "2i", 0.2162, 0.1498, 0.2541], ["O", "2i", 0.4566, 0.9848, 0.8084], ["O", "2i", 0.4526, 0.7666, 0.9402]], "relaxed_in": "r²SCAN+rVV10", "starting_structure": "a measured one from the Crystallography Open Database"}, "values": {"refractive_index_at_long_wavelengths": 1.92, "electronic_permittivity": 3.67, "refractive_index_at_589_nm": 2.14, "refractive_index_at_589_nm_by_polarisation": {"at 30° from a": 1.61, "at 31° from b": 1.95, "at 14° from c": 2.71}, "birefringence_at_long_wavelengths": 0.684, "birefringence_at_589_nm": 1.097, "abbe_number": null, "onset_of_direct_absorption_at_1_per_μm_eV": 2.55, "onset_above_band_gap_eV": 0.19, "onset_of_direct_absorption_at_10_per_μm_eV": 2.61, "direct_absorption_at_589_nm_per_μm": 0, "efficiency_of_an_ideal_solar_cell_0.5_μm_thick_by_direct_absorption_percent": 9.8}, "ground_state": {"method": "r²SCAN+rVV10", "program": "dft", "energy_above_hull_meV_per_atom": 322, "magnetic_order": "antiferromagnetic"}, "notes_on_the_results": {"notes": ["Every transition is moved up by 0.83 eV, which makes the least direct gap 2.41 eV, as in HSE06. The band gap in HSE06 is 2.37 eV, and without phonons nothing is absorbed between the two.", "The transition across r²SCAN+rVV10's least direct gap, at the zone-boundary point k = (0.5, 0, −0.5), is forbidden or nearly so: its Kane energy 2|p|²/m is under 0.01 eV. No transition at that point up to 3.0 eV higher has a mean Kane energy of 1 eV.", "Some polarisation reaches 1 per μm at 2.54 eV, and at 2.73 eV all of them do, a spread of 0.19 eV. The first polarisation lies at 6° from c and the last at 13° from b, 85° apart.", "Up to 9 eV, the mean ε₂, smoothed by 0.1 eV, has 5 peaks, of which the lowest in energy and the most prominent are 5.6 at 2.7 eV, 3.3 at 3.7 eV, 4.1 at 5.5 eV and 4.0 at 6.5 eV.", "The mean index rises by 0.7081 from 656 to 486 nm, for an Abbe number of 1.6, which doesn't count, since the crystal absorbs at or near those wavelengths.", "Sunlight (AM1.5G) offers 7.9 mA/cm² above the band gap of 2.37 eV, of which a film 500 nm thick on a mirror, with no reflection at its front, absorbs 5.2. With only the radiative loss of a perfect absorber with that gap, a film's efficiency would be 9.8%.", "The remaining notes are on the crystal's structure and ground state.", "The crystal's relaxation moved far from the starting structure.", "Its volume ends 7% smaller than in the measured structure from which it began. The calculation leaves out thermal and zero-point expansion."]}, "run_times": {"this_property": ["HSE06 single point with band energies (70 atoms, 12 k-points, bands at 6 k-points, spin-polarised): 2.6 min on 32 vCPUs (Intel Xeon).", "r²SCAN+rVV10 single point with independent-particle optics (70 atoms, 60 k-points, 294 bands, k·p interpolation between the k-points, spin-polarised): 7.6 min on 16 vCPUs (Intel Xeon).", "r²SCAN+rVV10 single point with independent-particle optics (70 atoms, 60 k-points, 1 k-point for the optics, 90 empty bands, spin-polarised): 7.0 min on 16 vCPUs (Intel Xeon).", "Together these used 5.3 vCPU-hours."]}}